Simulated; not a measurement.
{"formula": "K3I2Br", "space_group": "Immm", "property": "refractive index and optical absorption", "method": {"name": "r²SCAN+rVV10 by independent particles, moved to HSE06's gap, without excitons, local fields, phonons or spin–orbit coupling", "program": "dft", "known_error": "In our tests on 54 crystals with direct gaps over 1.2 eV, it missed the refractive index measured below the gap by 3% on average, while Abbe numbers were about a quarter too high, and absorption near the edge was often only half the measured."}, "notes": ["If p, d or f levels of I form a band edge, spin–orbit coupling mixes them, which can shrink the spread between polarisations.", "The onsets rest on HSE06's gap, which is too narrow in such halides, and leave out excitons, which lower a real edge and so take back part of that error. In our tests on five, that gap lay from 1.5 eV under the measured edge of absorption to 0.3 above it.", "The remaining notes are on the crystal's structure and ground state.", "The gap of a halide in r²SCAN+rVV10 is typically 25 to 35% too narrow, by our tests.", "With spin–orbit coupling a gap in r²SCAN+rVV10 is usually too narrow, so it needn't be nearer the real one than the gap without."], "caution": "Some of these results are doubtful; see the notes after them.", "values": {"refractive_index_at_long_wavelengths": 1.69, "electronic_permittivity": 2.86, "refractive_index_at_589_nm": 1.73, "birefringence_at_long_wavelengths": 0.002, "birefringence_at_589_nm": 0.002, "abbe_number": 30, "onset_of_direct_absorption_at_1_per_μm_eV": 5.1, "onset_above_band_gap_eV": 0.09, "onset_of_direct_absorption_at_10_per_μm_eV": 6.03, "direct_absorption_at_589_nm_per_μm": 0, "efficiency_of_an_ideal_solar_cell_0.5_μm_thick_by_direct_absorption_percent": 0.0}, "structure": {"cell": {"a": 4.832, "b": 6.874, "c": 14.554}, "sites": [["K", "2a", 0, 0, 0], ["K", "4i", 0, 0, 0.3451], ["I", "4j", 0.5, 0, 0.1699], ["Br", "2d", 0.5, 0, 0.5]], "relaxed_in": "r²SCAN+rVV10", "starting_structure": "a calculated one from the Alexandria database"}, "ground_state": {"method": "r²SCAN+rVV10", "program": "dft", "energy_above_hull_meV_per_atom": 8, "magnetic_order": "none"}, "notes_on_the_results": {"notes": ["Every transition is moved up by 0.49 eV, which makes the least direct gap 5.01 eV, as in HSE06. That is also its band gap.", "The transition across r²SCAN+rVV10's least direct gap, at Γ, is allowed: its Kane energy 2|p|²/m is 2.15 eV, as a mean over polarisations (6.4 along a, 0.00 along b and 0.00 along c). Another strong transition lies only 0.13 eV higher, and isn't counted.", "Some polarisation reaches 1 per μm at 5.03 eV, and at 5.17 eV all of them do, a spread of 0.14 eV. By axis, it is first reached at 5.03 eV along a, 5.12 eV along b and 5.17 eV along c.", "Up to 12 eV, the mean ε₂, smoothed by 0.1 eV, has peaks of 5.6 at 7.2 eV and 4.8 at 9.1 eV.", "Spin–orbit coupling, which is left out, narrows the least direct gap by 0.29 eV, and may move the onsets by as much."]}, "run_times": {"this_property": ["HSE06 single point with band energies (6 atoms, 32 k-points, bands at 3 k-points): 10 s on 16 vCPUs (Intel Xeon).", "r²SCAN+rVV10 single point with independent-particle optics (6 atoms, 64 k-points, 32-point k-mesh for the optics, 75 bands, k·p interpolation between the k-points): 65 s on 4 vCPUs (Intel Xeon).", "r²SCAN+rVV10 single point with independent-particle optics (6 atoms, 64 k-points, 1 k-point for the optics, 22 empty bands): 41 s on 4 vCPUs (Intel Xeon).", "Together these used 9.7 vCPU-minutes."]}}